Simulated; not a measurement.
{"formula": "CaPd3Au2", "space_group": "P6/mmm", "property": "orbital make-up of the electronic states", "method": {"name": "r²SCAN, with Löwdin's projections of the states", "program": "our DFT code", "known_error": "In our tests on 61 crystals, our DFT code and VASP agreed within 0.05 eV on a centre and 1 point on a share nine times in ten, but another choice of orbitals often changes a share by 10 to 60% of itself, and typically moves a centre by 0.1 eV, or by 0.3 for an early metal's d and 0.7 for a metal's p."}, "notes": ["Our DFT code projects the states on free atoms' orbitals, made orthogonal by Löwdin's method, and our own script averages over energy, so counts and shares are approximate.", "A shell's centre is the mean energy of the middle 80% of its filled states, over all its element's atoms, and its marks are the means around their 10% and 90% points. Its count includes its share of the bonds, so a formally empty shell has one too.", "Energies are from the Fermi level, and states are counted down to −12 eV. A shell may have gaps between its marks, so its centre is a mean and needn't be a level. Weight in a distant band can pull a mark far out, and the centre too.", "Densities of states are of both spins, and are converged to about 5%, except beside narrow peaks and in dips. Those at the Fermi level are averaged over about 0.1 eV, so beside a steep edge they take in its tail.", "The rest of the states lies in shells that aren't named, such as most elements' outer s, or in no orbital, as between the atoms. Most metals' empty p shells aren't projected on, so their neighbours' counts and shares take in part of that weight.", "The empty d shell of Ca is projected on for the shares, and not for the counts.", "The d shell of Ca is wide enough to take in part of the neighbours' states, so its weight at the Fermi level can be too high.", "These states are calculated without spin–orbit coupling, which would split Au 5d."], "values": {"filled_shells": {"Pd 4d": {"electrons_per_atom": 9.4, "centre_eV": -2.31, "lower_mark_eV": -4.7, "upper_mark_eV": -0.8}, "Au 5d": {"electrons_per_atom": 9.8, "centre_eV": -4.28, "lower_mark_eV": -5.5, "upper_mark_eV": -2.0}}, "states_at_the_fermi_level_per_eV_per_atom": 0.45, "mean_states_per_eV_per_atom_in_ranges_from_the_fermi_level": {"−1.5 to 0 eV": 1.21, "−0.3 to 0 eV": 0.54, "0 to 0.3 eV": 0.36, "0 to 1.5 eV": 0.31}, "shares_at_the_fermi_level_percent": {"Pd 4d": 62, "Au 5d": 9, "Ca 3d": 4, "the rest": 25}, "states_at_the_fermi_level_per_eV_per_atom_of_its_element": {"Ca 3d": 0.099, "Pd 4d": 0.56, "Au 5d": 0.12}}, "structure": {"cell": {"a": 5.392, "c": 4.516}, "sites": [["Ca", "1a", 0, 0, 0], ["Pd", "3g", 0.5, 0, 0.5], ["Au", "2c", "1/3", "2/3", 0]], "relaxed_in": "r²SCAN", "starting_structure": "a calculated one from the Alexandria database"}, "ground_state": {"method": "r²SCAN", "program": "our DFT code", "energy_above_hull_meV_per_atom": 0, "magnetic_order": "none"}, "notes_on_the_results": {"notes": ["Within 1.5 eV of the Fermi level the density of states, per eV and atom and averaged over about 0.1 eV, is highest (2.08) at −1.45 eV. Within 1.5 eV of the Fermi level it is lowest (0.25) at +0.75 eV."]}, "run_times": {"this_property": ["Our DFT code, r²SCAN single point with density of states, 2 runs (6 atoms, 8×8×8 k-mesh, 2,940-point k-mesh for the density of states): 29 to 30 s each on 4 vCPUs (AMD EPYC).", "Of these, the runs added for the analysis of the shells (methods run: r²SCAN) used 2.0 vCPU-minutes.", "Of these, the runs added for the analysis of the Fermi level (methods run: r²SCAN) used 1.9 vCPU-minutes.", "A calculation may also rest on runs that weren't added for it."]}}